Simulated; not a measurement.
{"formula": "MnCr2Se4", "space_group": "C2/m", "property": "electronic permittivity and Born charges", "method": {"name": "HSE06 perturbation theory, with the ions held, on the structure from r²SCAN, in its magnetic order and averaged over that order's domains", "program": "dft", "known_error": "In our tests of HSE06 on 15 magnetic insulators, beside four in which it gave no value or didn't finish, the electronic permittivity was typically 6% from the measured one, and no crystal's mean error was much over 10%, except in two compounds of Eu, whose values were 20 and 51% too high."}, "notes": ["The indices and the reflectance, at normal incidence, hold well below the gap and above the vibrations, and the polarisability is by Clausius and Mossotti's relation. A single permittivity is a mean over directions, and the single index and the reflectance follow from the mean electronic permittivity. The principal indices are listed lowest first, and the birefringence is their spread.", "Tensors have x along a and y in the plane of a and b, and a Born tensor is that of the atom at its site's listed position, with a row for each direction of the field. An element's sites are numbered in the structure's order.", "The structure's stability wasn't tested in HSE06.", "The remaining notes are on the crystal's structure and ground state.", "A real form can lie above another if it is made at high pressure or temperature. DFT can also misrank two forms, as r²SCAN puts rutile above anatase, and hcp Co above bcc.", "r²SCAN can choose the wrong magnetic order, or give one to a crystal that really has none."], "caution": "Some of these results are doubtful; see the notes after them.", "values": {"electronic_permittivity": 10.0, "refractive_index": 3.17, "principal_refractive_indices": [2.956, 3.245, 3.295], "birefringence": 0.339, "reflectance_below_the_gap": 0.271, "electronic_polarisability_Å3_per_formula_unit": 25.7, "electronic_permittivity_tensor": [[9.02, 0, -0.65], [0, 10.9, 0], [-0.65, 0, 10.3]], "born_charges_e": [{"site": "Mn", "mean": 2.81, "tensor": [[3.38, 0, 1.09], [0, 2.52, 0], [0.96, 0, 2.54]]}, {"site": "Cr", "mean": 2.26, "tensor": [[1.49, 0, -0.71], [0, 2.85, 0], [-0.72, 0, 2.44]]}, {"site": "Se1", "mean": -1.49, "tensor": [[-0.97, 0, -0.08], [0, -1.49, 0], [0.04, 0, -2.01]]}, {"site": "Se2", "mean": -2.18, "tensor": [[-2.21, 0, 0.25], [0, -2.61, 0], [0.2, 0, -1.71]]}]}, "structure": {"cell": {"a": 13.728, "b": 3.69, "c": 6.399, "beta": 117.77}, "sites": [["Mn", "2a", 0, 0, 0], ["Cr", "4i", 0.2565, 0, 0.2681], ["Se", "4i", 0.132, 0, 0.461], ["Se", "4i", 0.3635, 0, 0.0272]], "relaxed_in": "r²SCAN", "starting_structure": "a calculated one from the Materials Project"}, "ground_state": {"method": "r²SCAN", "program": "dft", "energy_above_hull_meV_per_atom": 27, "magnetic_order": "antiferromagnetic"}, "notes_on_the_results": {"notes": ["Where the gap without exact exchange is narrow or closed, as it is here, HSE06's electronic permittivity can be far off.", "The remaining notes are on the crystal's structure and ground state.", "The crystal lies 27 meV per atom above another structure of this formula, one built by analogy with a form of MnCr₂S₄, in space group Fd-3m.", "A non-collinear magnetic order, of which none was calculated, is likely to be lower.", "In its magnetic order, a distortion shifts atoms by up to 0.03 Å, which is averaged out in the structure that is given.", "Without a U, the gap in r²SCAN of a compound with moments on an open d shell can be several times too narrow."]}, "run_times": {"this_property": ["HSE06 single point (14 atoms, 30 k-points, spin-polarised): 52 s on 16 vCPUs (AMD EPYC).", "HSE06 DFPT permittivity and Born charges with their ground state, 2 runs (14 atoms, spin-polarised): 54 min (30 k-points) and 5.8 h (150 k-points) on 32 vCPUs.", "PBEsol+U single point, 4 runs (14 atoms, spin-polarised): from 10 s (30 k-points) to 61 s (120 k-points) on 4 vCPUs (AMD EPYC), summing to 1.8 min.", "PBEsol+U search for the lowest filling of the orbitals (14 atoms, 8 k-points, spin-polarised, light settings): 48 s on 4 vCPUs (AMD EPYC).", "PBEsol+U single point with band energies, 4 runs (14 atoms, 120 k-points, spin-polarised): from 26 s (bands at 10 k-points) to 57 s (bands at 151 k-points) on 16 vCPUs (AMD EPYC), summing to 2.7 min.", "Together these used 216 vCPU-hours."]}}